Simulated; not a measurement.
{"formula": "WB4", "space_group": "P6_3/mmc", "property": "relaxed structure and ground state", "method": {"name": "MS2", "program": "VASP 6.6.1", "in_general": "The crystal is relaxed with density functional theory in VASP, a plane-wave PAW code, using MS2, a meta-GGA functional, with spin. DFT starts from a learned potential's guess (PET-MAD or PET-OMat) where that lies near the starting structure, and from the starting structure too where the guess goes far. A few collinear magnetic orders are tried wherever a moment survives, and the relaxation keeps the starting symmetry unless such an order lowers it. All this is at 0 K, for perfectly ordered crystals, without zero-point energy, spin–orbit coupling, a Hubbard U or long-range dispersion forces. VASP gives the energies, forces and stresses, and our own optimiser moves the atoms and the cell, with the stress corrected for the finite cutoff. In our tests, runs on one structure settled in states up to 0.17 eV per atom apart, and volumes were up to 8% too small.", "caveats": ["Two compounds called WB₄ have this group. This is the stoichiometric one, made under high pressure, and a model of the usual one, which is about WB₄.₂, is calculated apart."]}, "structure": {"cell": {"a": 2.935, "c": 10.96}, "sites": [["W", "2c", "1/3", "2/3", 0.25], ["B", "4f", "1/3", "2/3", 0.0472], ["B", "4f", "1/3", "2/3", 0.6102]], "relaxed_in": "MS2", "starting_structure": "a calculated one from the Open Quantum Materials Database", "before_relaxation": {"space_group": "P6_3/mmc", "cell": {"a": 2.951, "c": 10.999}, "sites": [["W", "2c", "1/3", "2/3", 0.25], ["B", "4f", "1/3", "2/3", 0.0454], ["B", "4f", "1/3", "2/3", 0.6109]]}}, "values": {"volume_Å3_per_atom": 8.18, "density_g_per_cm3": 9.22, "formation_energy_eV_per_atom": -0.154, "band_gap_eV": 0.0, "magnetic_order": "none"}, "notes_on_the_results": {"notes": ["Relaxed WB₄: space group P6_3/mmc, 10 atoms in the primitive cell, 8.18 Å³ per atom, 9.22 g/cm³", "Neighbours: W has 8 B (2 at 2.22 and 6 at 2.28 Å) and 6 W at 2.94 Å. B1 has 7 B (1 at 1.72, 3 at 1.83 and 3 at 1.99 Å) and 1 W at 2.22 Å. B2 has 4 B (1 at 1.72 and 3 at 1.83 Å) and 3 W at 2.28 Å.", "Formation energy: −0.154 eV per atom, from bcc W (space group Im-3m) and α-rhombohedral B (space group R-3m).", "Magnetism: no moments survive from a start with parallel spins.", "Band gap (MS2): none, so it is a metal. Its electrons could fill whole bands, but these overlap the next by at least 0.98 eV. The density of states at the Fermi level, averaged over about 0.1 eV, is 0.08 per eV per atom."]}, "run_times": {"this_calculation": ["The learned potential PET-MAD, first guess at the structure, which DFT may not use (10 atoms): 15 s on 4 vCPUs (AMD EPYC).", "VASP, MS2 single point, 2 runs (10 atoms): 54 s (72 k-points, spin-polarised, light settings) and 95 s (784 k-points) on 4 vCPUs (AMD EPYC).", "The learned potential PET-OMat, finite-difference Hessian to precondition DFT's relaxation, 2 runs (10 atoms): 9 to 14 s each on 4 vCPUs (AMD EPYC).", "VASP, MS2 relaxation (10 atoms, 300 k-points, 4 steps): 7.1 min on 4 vCPUs (AMD EPYC).", "VASP, MS2 relaxation (10 atoms, 784 k-points, 3 steps): 5.0 min on 16 vCPUs (Intel Xeon).", "VASP, MS2 single point with band energies (10 atoms, 676 k-points, bands at 125 k-points): 4.7 min on 4 vCPUs (AMD EPYC).", "Together these used 2.3 vCPU-hours."]}}